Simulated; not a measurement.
{"series": "Ir(C2H4)2(Cp)* + O* → Ir(cyclo[CCHCHCHCH])(C2H4)2* + OH* (Cp is cyclopentadienyl, C5H5) on Ir(211)", "what_changes": "the layer that covers the face", "about": "These values are gathered from the members' own records, and the series may have further members that aren't given here. A pair of members is compared in the methods that have both. The methods disagree on it if two put it in opposite orders, each by more than any stated margin, and it's otherwise too close to tell if one is within that margin. Signs are counted likewise. A percentage is null where the mean size is within the margin. Agreement between methods doesn't show that they're right.", "quantities": [{"quantity": "the top above the reactants, in eV", "methods_and_checks": ["Plane-wave PAW DFT. rev-vdW-DF2 made the structures and vibrations, from starts that learned potentials proposed, and r²SCAN+rVV10, optB88-vdW and RPBE are single points on those structures. optB88-vdW is close kin to rev-vdW-DF2, so their agreement shows little. RPBE has no dispersion, so it binds large fragments too weakly, to the slab and to each other. A star marks what is adsorbed. Energies are electronic, with no zero-point energy unless they say so. PET-MAD ran with D3 dispersion. A covered cell keeps its whole layer, and no barrier to getting through that is counted. Against 15 barriers of small molecules on Ru, Rh, Ir and NiAl, derived from measurements (three are those of functionals that match molecular beams, one of them RPBE), the mean absolute error was 0.41 eV (46% of the mean size) in rev-vdW-DF2, 0.50 (55%) in r²SCAN+rVV10, 0.35 (39%) in optB88-vdW and 0.16 (18%) in RPBE. On average rev-vdW-DF2 put the 7 from the gas 0.56 eV (77%) too low, the 5 splittings on the surface 0.29 eV (31%) too low and the 3 recombinations 0.28 eV (22%) too high. In rev-vdW-DF2, 29 differences between them of over 0.2 eV (0.87 on average) were 58% off, and 86% had the right sign. So rev-vdW-DF2 missed our pass mark (0.2 eV and 25%, with differences under 50% off and 85% right in sign). RPBE met it. Trends between faces are barely tested. No measured case had a halogen, a precursor or a large ligand, or was on Mo or a silicide. That check is of clean faces. Among spectators only two values were checked, water's binding among O on Ru and CO's barrier to burning among O on Rh (with 0.44 of a layer, against the measured 0.5), and the mean absolute error was 0.18 eV (20% of the mean size) in rev-vdW-DF2, 0.33 (37%) in r²SCAN+rVV10, 0.18 (21%) in optB88-vdW and 0.27 (30%) in RPBE. These are too few for a pass."], "members": [{"member": "none", "rev-vdW-DF2": 2.03, "r²SCAN+rVV10": 2.16, "optB88-vdW": 2.05, "RPBE": 2.04}, {"member": "O*, 14 in the cell, or 7.7 a nm²", "note": "Its own record lists doubts.", "rev-vdW-DF2": 1.15, "r²SCAN+rVV10": 1.12, "optB88-vdW": 1.23, "RPBE": 1.37}], "agreement": {"margin": 0.05, "all methods but RPBE": {"on_each_member's_sign": {"agree": 2, "disagree": 0}, "on_each_pair's_order": {"agree": 1, "disagree": 0}}, "all methods": {"on_each_member's_sign": {"agree": 2, "disagree": 0}, "on_each_pair's_order": {"agree": 1, "disagree": 0}}, "r²SCAN+rVV10 against rev-vdW-DF2": {"on_each_member's_sign": {"agree": 2, "disagree": 0}, "on_each_pair's_order": {"agree": 1, "disagree": 0}, "mean_difference": 0.05, "mean_absolute_difference_as_percent_of_the_mean_size": 5.0, "mean_absolute_difference_in_changes_between_members_as_percent_of_their_mean_size": 18.2}, "optB88-vdW against rev-vdW-DF2": {"on_each_member's_sign": {"agree": 2, "disagree": 0}, "on_each_pair's_order": {"agree": 1, "disagree": 0}, "mean_difference": 0.05, "mean_absolute_difference_as_percent_of_the_mean_size": 3.1, "mean_absolute_difference_in_changes_between_members_as_percent_of_their_mean_size": 6.8}, "RPBE against rev-vdW-DF2": {"on_each_member's_sign": {"agree": 2, "disagree": 0}, "on_each_pair's_order": {"agree": 1, "disagree": 0}, "mean_difference": 0.115, "mean_absolute_difference_as_percent_of_the_mean_size": 7.2, "mean_absolute_difference_in_changes_between_members_as_percent_of_their_mean_size": 23.9}}}]}